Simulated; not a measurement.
{"formula": "Li2Tl2NiF6", "space_group": "R-3m", "property": "relaxed structure and formation energy", "method": {"name": "r²SCAN+U (U = 2.4 eV on Ni)", "program": "our DFT code", "known_error": "On oxides and halides with a U in our tests, it missed measured formation enthalpies by 0.03 eV per atom and volumes by 1% on average. Its competing phases and elements may have used any of our builds. Put on one zero, their energies agreed within 0.13 meV per atom in nine of ten, but about one magnetic run in fifty ended in another state."}, "notes": ["A learned potential took the relaxation's first steps, and DFT finished it. No distortion of lower symmetry was looked for, except any that an order of spins or orbitals brings, so the crystal may be unstable against one.", "The values with spin–orbit coupling rest on a further run, with no atom moved and the spins started along c. All the others leave it out. In our tests on six compounds, our DFT code and VASP differed by 0.01 eV per atom on average in the coupling's effect on the formation energy.", "The hull is built from a list of measured and predicted phases of these elements, in the same method. Most of those were relaxed by a learned potential and then loosely by DFT, which in a few left the potential's cell as it was.", "The energies of the metals with a U, and of O₂, F₂ and Cl₂, each have a shift that is fitted to measured formation enthalpies.", "In our tests on fluorides of Cr and Co, the method favoured the metal's higher valence by about 0.2 eV per metal atom, which bears on the energy above the hull.", "The formation energy is relative to bcc Li, hcp Tl, Ni's fitted energy and F₂'s fitted energy.", "Our list of phases has no other structure of this formula, so none was compared.", "Its gap is called direct or indirect in the zone of the magnetic cell, which is twice as large as the crystal's primitive cell and folds its bands.", "In our tests on five chlorides and bromides, the gap in r²SCAN with a U was up to 1.5 eV too narrow. We have tested no fluoride, whose gap may be several eV too narrow.", "With spin–orbit coupling a gap in r²SCAN+U is usually too narrow, so it needn't be nearer the real one than the gap without.", "r²SCAN+U can choose the wrong magnetic order, or give one to a crystal that really has none."], "caution": "Some of these results are doubtful; see the notes after them.", "structure": {"cell": {"a": 5.855, "c": 15.947}, "sites": [["Li", "6c", 0, 0, 0.4056], ["Tl", "6c", 0, 0, 0.2151], ["Ni", "3a", 0, 0, 0], ["F", "18h", 0.1581, 0.8419, 0.0772]], "relaxed_in": "r²SCAN+U (U = 2.4 eV on Ni)", "before_relaxation": {"source": "a calculated one from the Alexandria database", "space_group": "R-3m", "cell": {"a": 5.95, "c": 16.39}, "sites": [["Li", "6c", 0, 0, 0.4045], ["Tl", "6c", 0, 0, 0.2129], ["Ni", "3a", 0, 0, 0], ["F", "18h", 0.1576, 0.8424, 0.076]]}}, "values": {"formation_energy_eV_per_atom": -2.423, "energy_above_hull_meV_per_atom": 75, "band_gap_eV": 4.5, "gap_is_direct": true, "least_direct_gap_eV": 4.5, "density_g_per_cm3": 6.26, "volume_Å3_per_atom": 14.35, "magnetic_order": "antiferromagnetic", "kind_of_order_is_decided_in_this_method": false, "net_moment_μB_per_formula_unit": 0.0, "formation_energy_with_spin_orbit_eV_per_atom": -2.388, "band_gap_with_spin_orbit_eV": 4.31, "dimensions_of_bonding": 3, "is_polar": false, "nearest_neighbours_Å": {"Li–F": 1.78, "Ni–F": 2.02, "Tl–F": 2.72}, "neighbours": {"Li": "3 F at 1.78 Å, 1 Li at 3.01 Å and 1 Tl at 3.04 Å [LiF₃ trigonal plane]", "Tl": "9 F (3 at 2.72 and 6 at 3.00 Å) and 1 Li at 3.04 Å [3 more F at 3.59 Å]", "Ni": "6 F at 2.02 Å [NiF₆ octahedron, angles 87 to 93°]", "F": "1 Li at 1.78 Å, 1 Ni at 2.02 Å and 3 Tl (1 at 2.72 and 2 at 3.00 Å)"}, "shortest_distances_of_other_pairs_Å": {"Tl–Ni": 3.43, "Li–Ni": 3.57, "Tl–Tl": 3.72}, "lowest_mixture_of_other_formulas": [{"formula": "Tl2NiF4", "space_group": "I4/mmm", "share_of_atoms": 0.636, "formation_energy_eV_per_atom": -2.107, "structure_is_from": "the Materials Project"}, {"formula": "LiF", "space_group": "Fm-3m", "share_of_atoms": 0.364, "formation_energy_eV_per_atom": -3.182, "structure_is_from": "the Materials Project"}], "energy_above_that_mixture_meV_per_atom": 75}, "notes_on_the_results": {"notes": ["The lowest orders that were compared lie within 1 meV per magnetic atom of each other, so in this method the crystal would order only below about 10 K, if at all, unless other pairs of spins couple more strongly.", "Through its 3 F, Li shares edges with 3 Tl, and corners with 3 Tl and 3 Ni. Through its 9 F, Tl shares faces with 3 Tl and 1 Ni, edges with 3 Li and 3 Ni, and corners with 3 Li and 6 Tl. Through its 6 F, Ni shares faces with 2 Tl, edges with 6 Tl, and corners with 6 Li.", "The magnetic order is undecided, since the lowest states are too close to rank with confidence.", "The gap depends on the order: in r²SCAN+U and on the same k-points, another state, with a net moment of 2.0 μB per formula unit, has a gap that is 0.15 eV narrower.", "Occupations of the d shells' natural orbitals, out of 1 for each spin, with U = 2.4 eV on Ni: Ni, majority 1.00 × 5 and minority 1.00 × 3, 0.10 × 2."]}, "run_times": {"relaxation_and_ground_state": ["The learned potential PET-OMat, first guess at the structure, which DFT may not use (11 atoms): 13 s on 4 vCPUs (AMD EPYC).", "Our DFT code, r²SCAN+U single point, 6 runs: from 7 s (11 atoms, 4×4×4 k-mesh, spin-polarised) to 22 s (22 atoms, 32 k-points, spin-polarised, light settings) on 4 vCPUs (Intel Xeon), summing to 83 s.", "Our DFT code, r²SCAN+U relaxation (11 atoms, 4×4×4 k-mesh, spin-polarised, 9 steps): 37 s on 4 vCPUs (Intel Xeon).", "Our DFT code, r²SCAN+U relaxation, 3 runs (spin-polarised, 2 steps): from 11 s (11 atoms, 320 k-points) to 24 s (22 atoms, 200 k-points) on 16 vCPUs (Intel Xeon), summing to 47 s.", "Our DFT code, r²SCAN+U single point with band energies, 3 runs (22 atoms, 200 k-points, spin-polarised): from 18 s (bands at 22 k-points) to 35 s (bands at 26 k-points) on 16 vCPUs (Intel Xeon), summing to 83 s.", "Our DFT code, r²SCAN+U single point with band energies (22 atoms, 25 k-points, bands at 7 k-points, spin-polarised): 12 s on 4 vCPUs (Intel Xeon).", "Our DFT code, r²SCAN+U+SOC single point with band energies, 2 runs (22 atoms, 25 k-points): 16 s (bands at 7 k-points) and 26 s (with a search for the band edges over many further k-points) on 16 vCPUs (Intel Xeon).", "Together these used 56 vCPU-minutes."]}}